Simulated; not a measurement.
{"series": "the step X–Y + H₂ → X–H + H–Y (X and Y are the bond's own atoms), at the bonds of one interface in a stack of amorphous Al₂O₃ on bixbyite In₂O₃(001), at interface 1, bixbyite In₂O₃(001) under amorphous Al₂O₃", "what_changes": "the bond", "about": "These values are gathered from the members' own records, and the series may have further members that aren't given here. A pair of members is compared in the methods that have both. The methods disagree on it if two put it in opposite orders, each by more than any stated margin, and it's otherwise too close to tell if one is within that margin. Signs are counted likewise. A percentage is null where the mean size is within the margin. Agreement between methods doesn't show that they're right.", "quantities": [{"quantity": "the barrier from the start, in eV", "methods_and_checks": ["Plane-wave PAW DFT, with waves that fade out about a cutoff of 510 eV and end at 561, the one k-point (¼, ¼, ¼) and 0.01 eV of Gaussian smearing. A learned potential proposed each route, and r²SCAN and HSE06 each relaxed its ends and its elastic band, unless a member's note says otherwise. The other hybrids are single points on HSE06's path, and the other functionals on r²SCAN's. Each member has its own lowest route, so the partner atoms can differ, as well as what the series changes. A route has a start and an end. Each is this route's own local minimum, with the reactants or the products side by side, and their lowest form can lie well under it. Against 10 measured activation energies of H₂'s reaction with dangling bonds and of the H's loss, with zero-point terms, HSE06 was 0.35 eV off on average (16% of their size). That missed our marks, but beat predicting no change between like cases. The others' mean misses were: HISS 0.36 eV (17%), r²SCAN 0.39 eV (18%). At the Si and Ge of a channel, its barriers counted from H₂ in the gas were on average 0.33 eV too low (21%), and its energies to free an H atom 0.48 eV too high (18%). Some of the measured barriers count from H₂ dissolved in the oxide, which could move that first error by 0.1 eV (6%) either way. Those are all in Si, SiGe, SiC or SiO₂, and no other material's, passivant's or step's energy was checked. On amorphous Al₂O₃ on bixbyite In₂O₃(001): The disorder of so small a cell leaves a built-in field of about 0.5 V/nm in the film, in HSE06, which shifts its levels with depth."], "members": [{"member": "one of the stack's own Al–O bonds, at Al140–O227, 0.4 Å into the amorphous Al₂O₃ from interface 1, bixbyite In₂O₃(001) under amorphous Al₂O₃", "note": "In HSE06 and r²SCAN no part of the molecule ends on the bond's own Al140.", "HSE06": 1.2, "HISS": 1.35, "r²SCAN": 1.23, "r²SCAN+rVV10": 1.23, "RPBE": 1.09}, {"member": "one of the stack's own Al–O bonds, at Al164–O171, 2.8 Å into the amorphous Al₂O₃ from interface 1, bixbyite In₂O₃(001) under amorphous Al₂O₃", "note": "In HSE06 and r²SCAN no part of the molecule ends on the bond's own Al164.", "HSE06": 0.87, "HISS": 0.99, "r²SCAN": 0.84, "r²SCAN+rVV10": 0.83, "RPBE": 0.81}, {"member": "one of the stack's own In–O bonds, at In48–O193, 0.3 Å into the amorphous Al₂O₃ from interface 1, bixbyite In₂O₃(001) under amorphous Al₂O₃", "note": "In HSE06 and r²SCAN no part of the molecule ends on the bond's own In48. In r²SCAN another route's end, with the products placed otherwise, lies 0.09 eV under this one's, so the barrier from there is that much higher.", "HSE06": 0.22, "HISS": 0.31, "r²SCAN": 0.23, "r²SCAN+rVV10": 0.23, "RPBE": 0.19}], "agreement": {"margin": 0.05, "all methods": {"on_each_member's_sign": {"agree": 3, "disagree": 0}, "on_each_pair's_order": {"agree": 3, "disagree": 0}}, "HISS against HSE06": {"on_each_member's_sign": {"agree": 3, "disagree": 0}, "on_each_pair's_order": {"agree": 3, "disagree": 0}, "mean_difference": 0.12, "mean_absolute_difference_as_percent_of_the_mean_size": 15.7, "mean_absolute_difference_in_changes_between_members_as_percent_of_their_mean_size": 6.1}, "r²SCAN against HSE06": {"on_each_member's_sign": {"agree": 3, "disagree": 0}, "on_each_pair's_order": {"agree": 3, "disagree": 0}, "mean_difference": 0.00333, "mean_absolute_difference_as_percent_of_the_mean_size": 3.1, "mean_absolute_difference_in_changes_between_members_as_percent_of_their_mean_size": 6.1}, "r²SCAN+rVV10 against HSE06": {"on_each_member's_sign": {"agree": 3, "disagree": 0}, "on_each_pair's_order": {"agree": 3, "disagree": 0}, "mean_difference": 0.0, "mean_absolute_difference_as_percent_of_the_mean_size": 3.5, "mean_absolute_difference_in_changes_between_members_as_percent_of_their_mean_size": 7.1}, "RPBE against HSE06": {"on_each_member's_sign": {"agree": 3, "disagree": 0}, "on_each_pair's_order": {"agree": 3, "disagree": 0}, "mean_difference": -0.0667, "mean_absolute_difference_as_percent_of_the_mean_size": 8.7, "mean_absolute_difference_in_changes_between_members_as_percent_of_their_mean_size": 8.2}}}, {"quantity": "the reverse barrier, in eV", "methods_and_checks": ["Plane-wave PAW DFT, with waves that fade out about a cutoff of 510 eV and end at 561, the one k-point (¼, ¼, ¼) and 0.01 eV of Gaussian smearing. A learned potential proposed each route, and r²SCAN and HSE06 each relaxed its ends and its elastic band, unless a member's note says otherwise. The other hybrids are single points on HSE06's path, and the other functionals on r²SCAN's. Each member has its own lowest route, so the partner atoms can differ, as well as what the series changes. A route has a start and an end. Each is this route's own local minimum, with the reactants or the products side by side, and their lowest form can lie well under it. Against 10 measured activation energies of H₂'s reaction with dangling bonds and of the H's loss, with zero-point terms, HSE06 was 0.35 eV off on average (16% of their size). That missed our marks, but beat predicting no change between like cases. The others' mean misses were: HISS 0.36 eV (17%), r²SCAN 0.39 eV (18%). At the Si and Ge of a channel, its barriers counted from H₂ in the gas were on average 0.33 eV too low (21%), and its energies to free an H atom 0.48 eV too high (18%). Some of the measured barriers count from H₂ dissolved in the oxide, which could move that first error by 0.1 eV (6%) either way. Those are all in Si, SiGe, SiC or SiO₂, and no other material's, passivant's or step's energy was checked. On amorphous Al₂O₃ on bixbyite In₂O₃(001): The disorder of so small a cell leaves a built-in field of about 0.5 V/nm in the film, in HSE06, which shifts its levels with depth."], "members": [{"member": "one of the stack's own Al–O bonds, at Al140–O227, 0.4 Å into the amorphous Al₂O₃ from interface 1, bixbyite In₂O₃(001) under amorphous Al₂O₃", "note": "In HSE06 and r²SCAN no part of the molecule ends on the bond's own Al140.", "HSE06": 0.15, "HISS": 0.17, "r²SCAN": 0.13, "r²SCAN+rVV10": 0.13, "RPBE": 0.15}, {"member": "one of the stack's own Al–O bonds, at Al164–O171, 2.8 Å into the amorphous Al₂O₃ from interface 1, bixbyite In₂O₃(001) under amorphous Al₂O₃", "note": "In HSE06 and r²SCAN no part of the molecule ends on the bond's own Al164.", "HSE06": 0.71, "HISS": 0.84, "r²SCAN": 0.62, "r²SCAN+rVV10": 0.62, "RPBE": 0.5}, {"member": "one of the stack's own In–O bonds, at In48–O193, 0.3 Å into the amorphous Al₂O₃ from interface 1, bixbyite In₂O₃(001) under amorphous Al₂O₃", "note": "In HSE06 and r²SCAN no part of the molecule ends on the bond's own In48. In r²SCAN another route's end, with the products placed otherwise, lies 0.09 eV under this one's, so the barrier from there is that much higher.", "HSE06": 0.75, "HISS": 0.78, "r²SCAN": 0.65, "r²SCAN+rVV10": 0.65, "RPBE": 0.66}], "agreement": {"margin": 0.05, "all methods": {"on_each_member's_sign": {"agree": 3, "disagree": 0}, "on_each_pair's_order": {"agree": 2, "disagree": 1}}, "HISS against HSE06": {"on_each_member's_sign": {"agree": 3, "disagree": 0}, "on_each_pair's_order": {"agree": 2, "disagree": 0, "too_close_to_tell": 1}, "mean_difference": 0.06, "mean_absolute_difference_as_percent_of_the_mean_size": 11.2, "mean_absolute_difference_in_changes_between_members_as_percent_of_their_mean_size": 18.3}, "r²SCAN against HSE06": {"on_each_member's_sign": {"agree": 3, "disagree": 0}, "on_each_pair's_order": {"agree": 2, "disagree": 0, "too_close_to_tell": 1}, "mean_difference": -0.07, "mean_absolute_difference_as_percent_of_the_mean_size": 13.0, "mean_absolute_difference_in_changes_between_members_as_percent_of_their_mean_size": 13.3}, "r²SCAN+rVV10 against HSE06": {"on_each_member's_sign": {"agree": 3, "disagree": 0}, "on_each_pair's_order": {"agree": 2, "disagree": 0, "too_close_to_tell": 1}, "mean_difference": -0.07, "mean_absolute_difference_as_percent_of_the_mean_size": 13.0, "mean_absolute_difference_in_changes_between_members_as_percent_of_their_mean_size": 13.3}, "RPBE against HSE06": {"on_each_member's_sign": {"agree": 3, "disagree": 0}, "on_each_pair's_order": {"agree": 2, "disagree": 0, "too_close_to_tell": 1}, "mean_difference": -0.1, "mean_absolute_difference_as_percent_of_the_mean_size": 18.6, "mean_absolute_difference_in_changes_between_members_as_percent_of_their_mean_size": 35.0}}}, {"quantity": "the reaction energy, in eV", "methods_and_checks": ["Plane-wave PAW DFT, with waves that fade out about a cutoff of 510 eV and end at 561, the one k-point (¼, ¼, ¼) and 0.01 eV of Gaussian smearing. A learned potential proposed each route, and r²SCAN and HSE06 each relaxed its ends and its elastic band, unless a member's note says otherwise. The other hybrids are single points on HSE06's path, and the other functionals on r²SCAN's. Each member has its own lowest route, so the partner atoms can differ, as well as what the series changes. A route has a start and an end. Each is this route's own local minimum, with the reactants or the products side by side, and their lowest form can lie well under it. Against 10 measured activation energies of H₂'s reaction with dangling bonds and of the H's loss, with zero-point terms, HSE06 was 0.35 eV off on average (16% of their size). That missed our marks, but beat predicting no change between like cases. The others' mean misses were: HISS 0.36 eV (17%), r²SCAN 0.39 eV (18%). At the Si and Ge of a channel, its barriers counted from H₂ in the gas were on average 0.33 eV too low (21%), and its energies to free an H atom 0.48 eV too high (18%). Some of the measured barriers count from H₂ dissolved in the oxide, which could move that first error by 0.1 eV (6%) either way. Those are all in Si, SiGe, SiC or SiO₂, and no other material's, passivant's or step's energy was checked. On amorphous Al₂O₃ on bixbyite In₂O₃(001): The disorder of so small a cell leaves a built-in field of about 0.5 V/nm in the film, in HSE06, which shifts its levels with depth."], "members": [{"member": "one of the stack's own Al–O bonds, at Al140–O227, 0.4 Å into the amorphous Al₂O₃ from interface 1, bixbyite In₂O₃(001) under amorphous Al₂O₃", "note": "In HSE06 and r²SCAN no part of the molecule ends on the bond's own Al140.", "HSE06": 1.04, "HISS": 1.18, "r²SCAN": 1.1, "r²SCAN+rVV10": 1.09, "RPBE": 0.94}, {"member": "one of the stack's own Al–O bonds, at Al164–O171, 2.8 Å into the amorphous Al₂O₃ from interface 1, bixbyite In₂O₃(001) under amorphous Al₂O₃", "note": "In HSE06 and r²SCAN no part of the molecule ends on the bond's own Al164.", "HSE06": 0.16, "HISS": 0.15, "r²SCAN": 0.21, "r²SCAN+rVV10": 0.21, "RPBE": 0.32}, {"member": "one of the stack's own In–O bonds, at In48–O193, 0.3 Å into the amorphous Al₂O₃ from interface 1, bixbyite In₂O₃(001) under amorphous Al₂O₃", "note": "In HSE06 and r²SCAN no part of the molecule ends on the bond's own In48. In r²SCAN another route's end, with the products placed otherwise, lies 0.09 eV under this one's, so the barrier from there is that much higher.", "HSE06": -0.53, "HISS": -0.47, "r²SCAN": -0.42, "r²SCAN+rVV10": -0.42, "RPBE": -0.47}], "agreement": {"margin": 0.05, "all methods": {"on_each_member's_sign": {"agree": 3, "disagree": 0}, "on_each_pair's_order": {"agree": 3, "disagree": 0}}, "HISS against HSE06": {"on_each_member's_sign": {"agree": 3, "disagree": 0}, "on_each_pair's_order": {"agree": 3, "disagree": 0}, "mean_difference": 0.0633, "mean_absolute_difference_as_percent_of_the_mean_size": 12.1, "mean_absolute_difference_in_changes_between_members_as_percent_of_their_mean_size": 9.6}, "r²SCAN against HSE06": {"on_each_member's_sign": {"agree": 3, "disagree": 0}, "on_each_pair's_order": {"agree": 3, "disagree": 0}, "mean_difference": 0.0733, "mean_absolute_difference_as_percent_of_the_mean_size": 12.7, "mean_absolute_difference_in_changes_between_members_as_percent_of_their_mean_size": 3.8}, "r²SCAN+rVV10 against HSE06": {"on_each_member's_sign": {"agree": 3, "disagree": 0}, "on_each_pair's_order": {"agree": 3, "disagree": 0}, "mean_difference": 0.07, "mean_absolute_difference_as_percent_of_the_mean_size": 12.1, "mean_absolute_difference_in_changes_between_members_as_percent_of_their_mean_size": 3.8}, "RPBE against HSE06": {"on_each_member's_sign": {"agree": 3, "disagree": 0}, "on_each_pair's_order": {"agree": 3, "disagree": 0}, "mean_difference": 0.04, "mean_absolute_difference_as_percent_of_the_mean_size": 18.5, "mean_absolute_difference_in_changes_between_members_as_percent_of_their_mean_size": 16.6}}}, {"quantity": "the top's height over the separated reactants, with the site neutral, any molecule in the gas and any carrier at the band edge of bixbyite In₂O₃, in eV", "methods_and_checks": ["Plane-wave PAW DFT, with waves that fade out about a cutoff of 510 eV and end at 561, the one k-point (¼, ¼, ¼) and 0.01 eV of Gaussian smearing. A learned potential proposed each route, and r²SCAN and HSE06 each relaxed its ends and its elastic band, unless a member's note says otherwise. The other hybrids are single points on HSE06's path, and the other functionals on r²SCAN's. Each member has its own lowest route, so the partner atoms can differ, as well as what the series changes. A route has a start and an end. Each is this route's own local minimum, with the reactants or the products side by side, and their lowest form can lie well under it. Against 10 measured activation energies of H₂'s reaction with dangling bonds and of the H's loss, with zero-point terms, HSE06 was 0.35 eV off on average (16% of their size). That missed our marks, but beat predicting no change between like cases. The others' mean misses were: HISS 0.36 eV (17%), r²SCAN 0.39 eV (18%). At the Si and Ge of a channel, its barriers counted from H₂ in the gas were on average 0.33 eV too low (21%), and its energies to free an H atom 0.48 eV too high (18%). Some of the measured barriers count from H₂ dissolved in the oxide, which could move that first error by 0.1 eV (6%) either way. Those are all in Si, SiGe, SiC or SiO₂, and no other material's, passivant's or step's energy was checked. On amorphous Al₂O₃ on bixbyite In₂O₃(001): The disorder of so small a cell leaves a built-in field of about 0.5 V/nm in the film, in HSE06, which shifts its levels with depth."], "members": [{"member": "one of the stack's own Al–O bonds, at Al140–O227, 0.4 Å into the amorphous Al₂O₃ from interface 1, bixbyite In₂O₃(001) under amorphous Al₂O₃", "note": "In HSE06 and r²SCAN no part of the molecule ends on the bond's own Al140.", "HSE06": 2.29, "HISS": 2.39, "r²SCAN": 2.28, "r²SCAN+rVV10": 2.15, "RPBE": 2.57}, {"member": "one of the stack's own Al–O bonds, at Al164–O171, 2.8 Å into the amorphous Al₂O₃ from interface 1, bixbyite In₂O₃(001) under amorphous Al₂O₃", "note": "In HSE06 and r²SCAN no part of the molecule ends on the bond's own Al164.", "HSE06": 2.02, "HISS": 2.04, "r²SCAN": 1.88, "r²SCAN+rVV10": 1.75, "RPBE": 2.36}, {"member": "one of the stack's own In–O bonds, at In48–O193, 0.3 Å into the amorphous Al₂O₃ from interface 1, bixbyite In₂O₃(001) under amorphous Al₂O₃", "note": "In HSE06 and r²SCAN no part of the molecule ends on the bond's own In48. In r²SCAN another route's end, with the products placed otherwise, lies 0.09 eV under this one's, so the barrier from there is that much higher.", "HSE06": 1.42, "HISS": 1.48, "r²SCAN": 1.28, "r²SCAN+rVV10": 1.15, "RPBE": 1.68}], "agreement": {"margin": 0.05, "all methods": {"on_each_member's_sign": {"agree": 3, "disagree": 0}, "on_each_pair's_order": {"agree": 3, "disagree": 0}}, "HISS against HSE06": {"on_each_member's_sign": {"agree": 3, "disagree": 0}, "on_each_pair's_order": {"agree": 3, "disagree": 0}, "mean_difference": 0.06, "mean_absolute_difference_as_percent_of_the_mean_size": 3.1, "mean_absolute_difference_in_changes_between_members_as_percent_of_their_mean_size": 9.2}, "r²SCAN against HSE06": {"on_each_member's_sign": {"agree": 3, "disagree": 0}, "on_each_pair's_order": {"agree": 3, "disagree": 0}, "mean_difference": -0.0967, "mean_absolute_difference_as_percent_of_the_mean_size": 5.1, "mean_absolute_difference_in_changes_between_members_as_percent_of_their_mean_size": 14.9}, "r²SCAN+rVV10 against HSE06": {"on_each_member's_sign": {"agree": 3, "disagree": 0}, "on_each_pair's_order": {"agree": 3, "disagree": 0}, "mean_difference": -0.227, "mean_absolute_difference_as_percent_of_the_mean_size": 11.9, "mean_absolute_difference_in_changes_between_members_as_percent_of_their_mean_size": 14.9}, "RPBE against HSE06": {"on_each_member's_sign": {"agree": 3, "disagree": 0}, "on_each_pair's_order": {"agree": 3, "disagree": 0}, "mean_difference": 0.293, "mean_absolute_difference_as_percent_of_the_mean_size": 15.4, "mean_absolute_difference_in_changes_between_members_as_percent_of_their_mean_size": 9.2}}}]}